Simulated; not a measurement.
{"formula": "BiCrO4", "space_group": "Fddd", "property": "plasma frequency and Fermi velocity", "method": {"name": "r²SCAN+U (U = 1 eV on Cr)", "program": "The DFT code and BoltzTraP2 26.3.1", "known_error": "In our tests on 28 metals, its plasma frequencies missed the measured ones by 13% in the median and were mostly too high, most of all in the magnets Fe and FeSn, at 1.7 and 2.6 times the measured."}, "notes": ["BoltzTraP2 interpolated the bands from 1408 irreducible k-points. The sums over the Fermi surface are at 300 K, without spin–orbit coupling. The plasma frequency is Drude's, unscreened. All electrons are taken to have one mean free path λ, which isn't calculated. Correlations that make electrons heavier are left out.", "These figures depend on the U, and this method can leave a real Mott insulator metallic.", "These are the figures of the magnetic order that is given, and can change much with that order.", "The remaining notes are on the crystal's structure and ground state.", "r²SCAN+U can choose the wrong magnetic order, or give one to a crystal that really has none."], "caution": "Some of these results are doubtful; see the notes after them.", "values": {"plasma_frequency_eV": 0.39, "rms_fermi_velocity_1e5_m_per_s": 1.05, "resistivity_times_mean_free_path_1e-16_ohm_m2": 380, "lowest_plasma_frequency_eV": 0.24, "highest_plasma_frequency_eV": 0.53, "resistivity_times_mean_free_path_along_best_axis_1e-16_ohm_m2": 226, "resistivity_times_mean_free_path_along_worst_axis_1e-16_ohm_m2": 737, "spin_polarisation_of_current_percent": 100}, "structure": {"origin_choice": 2, "cell": {"a": 6.407, "b": 10.08, "c": 10.498}, "sites": [["Bi", "8a", 0.125, 0.125, 0.125], ["Cr", "8b", 0.125, 0.125, 0.625], ["O", "32h", 0.0461, 0.2798, 0.9587]], "relaxed_in": "r²SCAN+U (U = 1 eV on Cr)", "starting_structure": "a calculated one from the Materials Project"}, "ground_state": {"method": "r²SCAN+U", "program": "dft", "energy_above_hull_meV_per_atom": 69, "magnetic_order": "ferromagnetic"}, "notes_on_the_results": {"notes": ["The plasma frequency is 0.53 eV along a, 0.34 along c and 0.24 along b, with a root mean square of 0.39.", "The resistivity times λ is 226 × 10⁻¹⁶ Ω m² along a, 472 along c and 737 along b, with a harmonic mean of 380.", "The mean plasma frequency is 0.39 eV for the majority spin and 0.00 eV for the minority spin, which add in squares. In these sums the two spins have 0.07 and 0.00 states per eV and atom. With one relaxation time, the current's spin polarisation is 100%, in favour of the majority spin.", "In this method it has few carriers, whose number rests on a slight overlap of the bands, so these figures are only rough.", "The remaining notes are on the crystal's structure and ground state.", "Another structure of this formula, one built by analogy with a form of BiVO₄, in space group I4_1/a, lies 7 meV per atom below the crystal.", "The crystal comes out as a metal with its U, which suits insulators: a U favours moments, and an order of charges or orbitals that would open a gap can be missed.", "Spin–orbit coupling takes the ground state's density of states at the Fermi level from 0.10 to 0.13 per eV per atom."]}, "run_times": {"this_property": ["r²SCAN+U single point with band energies, 8 runs (12 atoms, 500 k-points, spin-polarised): from 14 s (bands at 95 k-points) to 98 s (bands at 320 k-points) on 16 vCPUs, summing to 7.4 min.", "BoltzTraP2, band interpolation and Boltzmann transport, 4 runs (12 atoms, 4 bands): from 3 s (95 irreducible k-points) to 10 s (1,408 irreducible k-points) on 4 vCPUs (AMD EPYC), summing to 20 s.", "Together these used 2.0 vCPU-hours."]}}